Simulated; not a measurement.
{"formula": "TiZn7", "space_group": "Fm-3m", "property": "relaxed structure and formation energy", "method": {"name": "r²SCAN", "program": "dft", "known_error": "On alloys and other crystals with few anions or none in our tests, it missed measured formation enthalpies by 0.05 eV per atom and volumes by 1.5% on average. Its competing phases and elements may have used any of our builds. Put on one zero, their energies agreed within 0.13 meV per atom in nine of ten, but about one magnetic run in fifty ended in another state."}, "notes": ["A learned potential took the relaxation's first steps, and DFT finished it. No distortion of lower symmetry was looked for, except any that an order of spins or orbitals brings, so the crystal may be unstable against one.", "The hull is built from a list of measured and predicted phases of these elements, in the same method. Most of those were relaxed by a learned potential and then loosely by DFT, which in a few left the potential's cell as it was.", "In our tests the cohesive energies of 22 transition metals missed by 0.4 eV per atom on average, and a compound carries its elements' errors in proportion.", "The states at the Fermi level are averaged over about 0.1 eV.", "A label such as Zn1 counts that element's sites, in the structure's order.", "The formation energy is relative to ω-Ti (lower in r²SCAN than its usual form) and hcp Zn.", "Our list of phases has no other structure of this formula, so none was compared."], "values": {"formation_energy_eV_per_atom": -0.056, "energy_above_hull_meV_per_atom": 71, "cohesive_energy_eV_per_atom": 1.93, "band_gap_eV": 0.0, "states_at_fermi_level_per_eV_per_atom": 0.55, "unenhanced_sommerfeld_coefficient_mJ_per_K2_per_mol_of_atoms": 1.3, "density_g_per_cm3": 7.17, "volume_Å3_per_atom": 14.64, "magnetic_order": "none", "dimensions_of_bonding": 3, "is_polar": false, "nearest_neighbours_Å": {"Ti–Zn": 2.75, "Zn–Zn": 2.75}, "neighbours": {"Ti": "12 Zn at 2.75 Å [cuboctahedron]", "Zn1": "12 Zn at 2.75 Å [cuboctahedron]", "Zn2": "2 Ti at 2.75 Å and 10 Zn at 2.75 Å [cuboctahedron]"}, "lowest_mixture_of_other_formulas": [{"formula": "Ti5Zn39", "space_group": "C2/m", "share_of_atoms": 0.948, "formation_energy_eV_per_atom": -0.119, "structure_is_by_analogy": true}, {"formula": "TiZn2", "space_group": "P6_3/mmc", "share_of_atoms": 0.052, "formation_energy_eV_per_atom": -0.29, "structure_is_from": "the Materials Project"}], "energy_above_that_mixture_meV_per_atom": 71}, "structure": {"cell": {"a": 7.766}, "sites": [["Ti", "4a", 0, 0, 0], ["Zn", "4b", 0.5, 0.5, 0.5], ["Zn", "24d", 0, 0.25, 0.25]], "relaxed_in": "r²SCAN", "before_relaxation": {"source": "a calculated one from the Alexandria database", "space_group": "Fm-3m", "cell": {"a": 7.899}, "sites": [["Ti", "4a", 0, 0, 0], ["Zn", "4b", 0.5, 0.5, 0.5], ["Zn", "24d", 0, 0.25, 0.25]]}}, "notes_on_the_results": {"notes": ["Weak moments appear on a coarse mesh of k-points, but not on the finest."]}, "run_times": {"relaxation_and_ground_state": ["The learned potential PET-MAD, first guess at the structure, which DFT may not use (8 atoms): 14 s on 4 vCPUs (AMD EPYC).", "r²SCAN single point, 11 runs (8 atoms): from 4 s (7×7×7 k-mesh, light settings) to 17 s (9×9×9 k-mesh, spin-polarised) on 4 vCPUs, summing to 92 s.", "r²SCAN single point, 3 runs (spin-polarised, light settings): from 7 s (16 atoms, 256 k-points) to 16 s (32 atoms, 128 k-points) on 16 vCPUs (Intel Xeon), summing to 32 s.", "r²SCAN relaxation, 2 runs (8 atoms, 7×7×7 k-mesh, spin-polarised, 4 steps): 10 s each on 4 vCPUs (AMD EPYC).", "r²SCAN single point with band energies (8 atoms, 7×7×7 k-mesh, bands at 72 k-points): 9 s on 4 vCPUs (Intel Xeon).", "Together these used 18 vCPU-minutes."]}}